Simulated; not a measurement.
{"formula": "RbLiPbCl6", "space_group": "P312", "property": "electric field gradients and quadrupole couplings", "method": {"name": "r²SCAN+rVV10", "program": "dft", "known_error": "In our tests on 74 crystals, 83 quadrupole couplings of various elements lay typically 10% from the measured ones, and within 25% four times in five, though small ones can be far off."}, "notes": ["The gradients are for atoms at rest. Vzz is the tensor's principal value of largest size. A coupling is the size of eQVzz/h, for the isotope's tabulated quadrupole moment Q (Stone, IAEA, INDC(NDS)-0833, 2021).", "Spin–orbit coupling is left out, which can move the gradients at and beside Pb. In our tests it moved some heavy elements' by next to nothing, and Bi's in Bi₂Se₃ by over half.", "We haven't compared a gradient at Pb with measurement, so the known error doesn't cover it.", "The remaining notes are on the crystal's structure and ground state.", "The gap of a halide in r²SCAN+rVV10 is typically 25 to 35% too narrow, by our tests."], "structure": {"cell": {"a": 6.572, "c": 7.214}, "sites": [["Rb", "1a", 0, 0, 0], ["Li", "1d", "1/3", "2/3", 0.5], ["Pb", "1f", "2/3", "1/3", 0.5], ["Cl", "6l", 0.3691, 0, 0.7028]], "relaxed_in": "r²SCAN+rVV10", "starting_structure": "a calculated one from the Alexandria database"}, "values": {"sites": {"Rb": {"Vzz_1e21_V_per_m2": -2.82, "asymmetry": 0.0, "isotope": "87Rb", "quadrupole_coupling_size_MHz": 9.11, "highest_NQR_line_MHz": 4.55}, "Li": {"Vzz_1e21_V_per_m2": 0.0}, "Pb": {"Vzz_1e21_V_per_m2": -0.52, "asymmetry": 0.0}, "Cl": {"Vzz_1e21_V_per_m2": 18.4, "asymmetry": 0.17, "Vzz_axis": "towards a neighbouring Pb", "isotope": "35Cl", "quadrupole_coupling_size_MHz": 36.3, "highest_NQR_line_MHz": 18.3}}}, "ground_state": {"method": "r²SCAN+rVV10", "program": "dft", "energy_above_hull_meV_per_atom": 51, "magnetic_order": "none"}, "notes_on_the_results": {"notes": ["By Löwdin's projections, Cl's p orbital along the axis of Vzz holds 1.61 electrons, and the two across it 1.95 each on average. These counts move charge from anions to cations, so they compare only between sites with like neighbours, and to about 0.03 electron. In our tests such counts followed large changes of a gradient, but not always those of about 10%.", "At Li, Vzz is under 0.005 in size, and is counted as zero."]}, "run_times": {"this_property": ["r²SCAN+rVV10 single point with electric field gradients (9 atoms, 180 k-points): 12 s on 4 vCPUs (AMD EPYC).", "r²SCAN+rVV10 single point (9 atoms, 180 k-points): 27 s on 4 vCPUs (Intel Xeon).", "Together these used 2.6 vCPU-minutes."]}}